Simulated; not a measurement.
{"formula": "Ca3C3Cl2", "space_group": "Cmcm", "property": "surface energy and band edges", "of": {"face": "(1 0 0)", "termination": "Ca3C3Cl2, with Ca3C3Cl2 at 1.92 Å beneath it as cut"}, "method": {"name": "r²SCAN on a slab, with HSE06 for the band edges that are marked so", "program": "dft", "known_error": "In our tests on ten faces, ionisation energies were on average 0.4 eV off in HSE06 and 0.8 in r²SCAN, and up to 1.1 and 1.7 too low (MgO), and seven faces' affinities 0.3 and 0.4 eV off on average, and up to 0.9 and 1.2; the surface energy is untested."}, "notes": ["The band edges are the crystal's own, and leave out the face's states in the gap.", "The cut breaks 13.0 Ca–C (2.51 to 2.77 Å) and 7.8 Ca–Cl (2.78 to 2.92 Å) bonds per nm², for the two new faces together.", "The slab is bare and stoichiometric. A learned potential (PET-OMat) chose its cut and starting positions, from which r²SCAN relaxed it, with its middle held. A reconstruction may have been missed.", "The remaining notes are on the crystal's structure and ground state.", "The gap in r²SCAN is typically 20 to 30% too narrow, by our tests."], "caution": "Some of these results are doubtful; see the notes after them.", "structure": {"cell": {"a": 3.835, "b": 13.404, "c": 11.508}, "sites": [["Ca", "4c", 0, 0.1215, 0.25], ["Ca", "8f", 0, 0.3438, 0.0611], ["C", "4c", 0, 0.7428, 0.25], ["C", "8f", 0, 0.2671, 0.6353], ["Cl", "4a", 0, 0, 0], ["Cl", "4c", 0, 0.4709, 0.25]], "relaxed_in": "r²SCAN", "starting_structure": "a calculated one from the Materials Project", "slab": {"atoms": 144, "thickness_A": 17.3, "surface_cell": {"a": 11.51, "b": 13.4, "gamma": 90.0}}}, "values": {"surface_energy_J_per_m2": 0.91, "ionisation_energy_eV": 3.94, "electron_affinity_eV": 2.39, "ionisation_energy_hse06_eV": 4.2, "electron_affinity_hse06_eV": 2.2, "gap_at_face_eV": 0.83, "filled_surface_states_above_valence_top_eV": 0.71, "tensile_surface_stress_averaged_over_directions_N_per_m": 0.3, "outer_atoms_move_out_from_slab_middle_A": {"Cl": {"least": -0.01, "greatest": 1.48}, "Ca": {"least": -0.19, "greatest": 0.01}, "C": {"least": -0.18, "greatest": -0.04}}}, "ground_state": {"method": "r²SCAN", "program": "dft", "energy_above_hull_meV_per_atom": 0, "magnetic_order": "none"}, "notes_on_the_results": {"notes": ["Relaxing forms new Ca–Cl bonds of 2.79 Å in place of severed ones.", "It moves Cl atoms by up to 3.0 Å, so the values are of a face that has rearranged, and may no longer end as it was cut."]}, "run_times": {"this_property": ["The learned potential PET-OMat, first guess at the structure, which DFT may not use (16 atoms): 12 s on 4 vCPUs (AMD EPYC).", "The learned potential PET-OMat, screening and relaxations of candidate slabs, 3 runs (at most 128 atoms): from 1.7 min (1 face) to 11 min (14 faces) on 16 vCPUs (Intel Xeon), summing to 14 min.", "r²SCAN relaxation in a fixed cell, 2 runs (cell with vacuum, 6 steps): 76 s (64 atoms, 4 k-points) and 1.9 min (32 atoms, 10 k-points) on 4 vCPUs.", "r²SCAN relaxation in a fixed cell, 4 runs (cell with vacuum): from 37 s (48 atoms, 10 k-points, 6 steps) to 2.1 min (96 atoms, 4 k-points, 19 steps) on 16 vCPUs (AMD EPYC), summing to 5.5 min.", "r²SCAN single point, 7 runs (cell with vacuum): from 24 s (64 atoms, 6 k-points) to 70 s (144 atoms, 9 k-points) on 16 vCPUs, summing to 4.8 min.", "r²SCAN single point, 5 runs: from 7 s (16 atoms, 54 k-points) to 47 s (32 atoms, 12 k-points, cell with vacuum) on 4 vCPUs, summing to 2.1 min.", "r²SCAN single point with band energies, 3 runs (cell with vacuum): from 78 s (48 atoms, 12 k-points, bands at 21 k-points) to 2.9 min (144 atoms, 9 k-points, bands at 12 k-points) on 16 vCPUs (AMD EPYC), summing to 6.1 min.", "r²SCAN single point with band energies, 2 runs (16 atoms, bands at 1 k-point): 10 s (24 k-points) and 13 s (48 k-points) on 4 vCPUs (AMD EPYC).", "HSE06 single point with band energies (16 atoms, 48 k-points, bands at 1 k-point): 29 s on 16 vCPUs (AMD EPYC).", "HSE06 single point, 3 runs (cell with vacuum): from 78 s (32 atoms, 8 k-points) to 4.6 min (96 atoms, 4 k-points) on 16 vCPUs (AMD EPYC), summing to 7.8 min.", "Together these used 11 vCPU-hours.", "These runs were for 3 cuts of its faces together."]}}